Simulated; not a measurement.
{"step": "SiHOH* → SiOH* + H*", "face": "W(110)", "about": "Part of a network of reactions for the thermal atomic layer deposition of W on itself. The slab was cut from the crystal at rev-vdW-DF2's lattice (a = 3.172 Å), and is 6.7 Å thick, with its lowest 50% of atoms held. In rev-vdW-DF2's tests of this slab with Cl, CO and an adatom, a finer k-mesh than the energies' moved an energy of adsorption by up to 0.04 eV (2.1%), a wider cell (where the site was the same) by 0.010 eV (0.5%), and more held layers by 0.02 eV (0.8%), where the percentages are of those energies' mean size.", "method": "Plane-wave PAW DFT in our DFT code. rev-vdW-DF2 made the structures and vibrations, from starts that learned potentials proposed, and r²SCAN+rVV10, optB88-vdW and RPBE are single points on those structures. optB88-vdW is close kin to rev-vdW-DF2, so their agreement shows little, and RPBE has no dispersion, so it binds large fragments too weakly. A star marks what is adsorbed. Each fragment is alone in its cell on a clean face, where a film that grows is crowded and rough. Energies are electronic, with no zero-point energy unless they say so. The slab is W64, with its lowest 32 atoms held, in a cell of 1.14 nm² by 25 Å, with a dipole correction. Its k-mesh is 3×3 for structures and 3×3 for energies, which are extrapolated from a Gaussian smearing of 0.2 eV. Each energy had a search for lower electronic states. rev-vdW-DF2's also tested for a magnet, and the other methods have spin only where it found one. Wavenumbers are with the slab held still, so by the reduced mass the stretch of a bond to one of its atoms is too low, by up to about half where that atom is much the lighter. Reactants and products are each at their lowest found, and apart, from runs that aren't among those timed here. Atoms count as bonded within 1.22 times the sum of their covalent radii plus 0.1 Å, and hollows of different stacking aren't told apart.", "search": "The learned potential PET-MAD began 18 scans and 40 guesses with the bonds half made, and refined the lowest, which it also tried at 24 other places. Another learned potential climbed from 32 copies of the lowest tops. DFT tried 2 of the lowest paths, and a lower one may exist. Moves between sites and conformers are taken to be faster than the step. One calculator jumped between all these structures, which is the likely cause of any warning on its trajectory's energy.", "known_errors": ["Against 15 barriers of small molecules on Ru, Rh, Ir and NiAl, derived from measurements (three are those of functionals that match molecular beams, one of them RPBE), the mean absolute error was 0.41 eV (46% of the mean size) in rev-vdW-DF2, 0.50 (55%) in r²SCAN+rVV10, 0.35 (39%) in optB88-vdW and 0.16 (18%) in RPBE. On average rev-vdW-DF2 put the 7 from the gas 0.56 eV (77%) too low, the 5 splittings on the surface 0.29 eV (31%) too low and the 3 recombinations 0.28 eV (22%) too high. In rev-vdW-DF2, 29 differences between them of over 0.2 eV (0.87 on average) were 58% off, and 86% had the right sign. So rev-vdW-DF2 missed our pass mark (0.2 eV and 25%, with differences under 50% off and 85% right in sign). RPBE met it. Trends between faces are barely tested. No measured case had a halogen, a precursor or a large ligand, or was on Mo or a silicide.", "A random 162 steps were searched again on PET-MAD alone, about three times as hard and from another seed. In rev-vdW-DF2 its top was over 0.1 eV lower (about 14% of a typical barrier) in 24, and that much higher in 11. Only 10 of the lower ones were converged saddles that lead to the products, and those were at most 0.5 eV lower.", "As a test of the program alone, VASP made r²SCAN+rVV10 single points on the same structures for 1099 steps of smaller fragments without spin. Its barriers differed from our DFT code's by a mean 0.004 eV (0.6% of their mean size), and by at most 0.03."], "outcome": "The top is a saddle that was converged on DFT's forces, with a negative curvature along its mode. DFT relaxations from its two sides gave the structures before and after it. Those could stop at 0.05 eV/Å, so either may be a shelf and no true minimum.", "top_above_the_reactants_eV": {"rev-vdW-DF2": 0.04, "r²SCAN+rVV10": 0.04, "optB88-vdW": 0.05, "RPBE": 0.04, "range": "0.01 eV, of values near zero (0.01 eV without RPBE)"}, "reaction_energy_eV": {"rev-vdW-DF2": -0.41, "r²SCAN+rVV10": -0.48, "optB88-vdW": -0.4, "RPBE": -0.41, "range": "0.08 eV, 19% of their mean size (0.08 eV without RPBE)", "signs": "agree"}, "rates": {"about": "By transition-state theory, at kT/h over the highest in free energy of the top and the two sides, with no tunnelling, diffusion or count of equivalent paths. Where two fragments meet, a constant is per site, and is to be multiplied by both coverages. The adsorbate's atoms vibrate harmonically on a rigid slab, with imaginary modes and those under 50 cm⁻¹ raised to that, which understates the entropy of what is loosely bound.", "°C": [200, 300, 400], "forward": {"rev-vdW-DF2_zero_point_change_to_the_top_eV": -0.06, "rev-vdW-DF2_prefactor_over_the_top_at_300_°C_per_s": "6.0e+12", "log10_rate_constant_per_s": {"rev-vdW-DF2": [12.9, 12.9, 12.9], "r²SCAN+rVV10": [12.9, 12.9, 13.0], "optB88-vdW": [12.8, 12.8, 12.9], "RPBE": [12.8, 12.9, 12.9], "range": [0.1, 0.1, 0.1], "range_without_RPBE": [0.1, 0.1, 0.1]}}, "backward": {"rev-vdW-DF2_zero_point_change_to_the_top_eV": -0.03, "rev-vdW-DF2_prefactor_over_the_top_at_300_°C_per_s": "8.5e+12", "log10_rate_constant_per_s": {"rev-vdW-DF2": [8.4, 9.3, 9.9], "r²SCAN+rVV10": [7.8, 8.7, 9.4], "optB88-vdW": [8.5, 9.3, 9.9], "RPBE": [8.4, 9.2, 9.8], "range": [0.7, 0.6, 0.5], "range_without_RPBE": [0.7, 0.6, 0.5]}}}, "in_rev-vdW-DF2": {"apart": {"SiHOH*": "Si to 4 W; H to 1 W", "H*": "H to 3 W", "SiOH*": "Si to 4 W"}, "along_the_path": {"before": {"eV_against_the_top_on_the_structures_mesh": -0.04, "parting_Si3–H4_Å": 1.73, "bonded": "Si to 4 W; H to 1 W"}, "top": {"eV_against_the_top_on_the_structures_mesh": 0.0, "parting_Si3–H4_Å": 1.99, "bonded": "Si to 4 W; H to 1 W"}, "after": {"eV_against_the_top_on_the_structures_mesh": -0.42, "parting_Si3–H4_Å": 3.37, "bonded": "Si to 4 W; H to 3 W"}}, "at_the_top": {"bonds_to_the_slab_Å": {"Si3–W(s)": [2.44, 2.46, 2.77, 2.96], "H4–W(s)": [1.81]}, "own_bonds_Å": {"O1–H2": 0.97, "O1–Si3": 1.65}, "bader_charge_e": -0.41, "bader_charges_e": {"O1": -1.38, "H2": 0.58, "Si3": 0.73, "H4": -0.35}, "work_function_eV": {"clean": 5.02, "with_it": 4.8}, "d_band_centre_of_the_bonded_atoms_when_clean_eV": 0.0, "largest_move_of_a_slab_atom_Å": 0.08, "wavenumbers_cm-1": "477i 80 133 174 247 263 290 394 787 888 1668 3709", "structure_Å": "O1 0.00 0.00 3.48; H2 0.51 0.68 3.96; Si3 -0.01 0.13 1.84; H4 -0.43 -1.80 1.70; W(s) -0.88 -1.27 0.04; W(s) -1.75 1.37 0.08; W(s) 1.93 -1.18 0.03; W(s) 1.03 1.42 0.02"}}, "run_times": ["a search for a fragment's poses with the learned potential PET-MAD (68 atoms): 96 s on 16 vCPUs (AMD EPYC).", "a search for a step's saddles with the learned potential PET-MAD (68 atoms): 360 s on 16 vCPUs (Intel Xeon).", "rev-vdW-DF2 search for a saddle and its ends in our DFT code, with the learned potential PET-MAD choosing the steps (68 atoms): 2,523 s on 16 vCPUs (Intel Xeon).", "rev-vdW-DF2 relaxation of a slab in our DFT code (64 atoms): 78 s on 16 vCPUs (Intel Xeon).", "rev-vdW-DF2 single point on a slab in our DFT code, with a search for lower electronic states, 3 runs (64 to 68 atoms): 122 to 387 s each on 16 vCPUs (AMD EPYC, Intel Xeon).", "r²SCAN+rVV10 single point on a slab in our DFT code, with a search for lower electronic states, 2 runs (64 to 68 atoms): 151 to 236 s each on 16 vCPUs (AMD EPYC).", "optB88-vdW single point on a slab in our DFT code, with a search for lower electronic states, 2 runs (64 to 68 atoms): 45 to 54 s each on 16 vCPUs (AMD EPYC).", "RPBE single point on a slab in our DFT code, with a search for lower electronic states, 2 runs (64 to 68 atoms): 29 to 40 s each on 16 vCPUs (AMD EPYC).", "searches for saddles and their ends with a learned potential, and not DFT (68 atoms): 15 s on one shared H100.", "rev-vdW-DF2 force constants of an adsorbate by finite differences in our DFT code (68 atoms): 2,726 s on 16 vCPUs (Intel Xeon)."]}